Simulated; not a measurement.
{"formula": "K2AgIn3Se6", "space_group": "C2/c", "property": "cell", "units": {"volume": "Å³ per atom", "a": "Å", "b": "Å", "c": "Å", "β": "degrees"}, "notes": ["A calculated cell leaves out zero-point and thermal expansion, unless its method names them.", "The starting structure is a calculated one from the Materials Project, with 48 atoms in the primitive cell.", "A method without structure_from relaxed the crystal itself. Its time sums all of its runs on this crystal, with any search of magnetic orders. A method with structure_from starts from that ground state, whose runs its time leaves out, and so does one with relaxed_again_from, which then relaxes the crystal by its own method. Runs on elements and free atoms, which many crystals share, are mostly left out too. Machines differ, so like runs' times can differ severalfold. K-points are counted before symmetry."], "calculated": {"the local density approximation": [{"method": "LDA", "program": "our DFT code", "values": {"volume": 28.34, "a": 11.481, "b": 11.48, "c": 20.857, "β": 98.2}, "vCPU_hours": 0.61, "longest_run": "Our DFT code, LDA single point with band energies (48 atoms, 9 k-points, bands at 40 k-points): 44 s on 16 vCPUs (AMD EPYC)"}], "GGAs": [{"method": "AM05", "program": "VASP 6.6.1", "values": {"volume": 30.66, "a": 11.763, "b": 11.744, "c": 21.523, "β": 98.16}}, {"method": "BLYP", "program": "our DFT code", "values": {"volume": 34.02, "a": 12.217, "b": 12.189, "c": 22.166, "β": 98.37}, "vCPU_hours": 1.6, "longest_run": "Our DFT code, BLYP single point with band energies (48 atoms, 16 k-points, bands at 51 k-points): 2.7 min on 16 vCPUs (Intel Xeon)"}, {"method": "PBE", "program": "VASP 6.6.1", "values": {"volume": 31.82, "a": 11.916, "b": 11.9, "c": 21.767, "β": 98.23}}, {"method": "PBE", "program": "our DFT code", "values": {"volume": 31.82, "a": 11.921, "b": 11.899, "c": 21.757, "β": 98.17}, "vCPU_hours": 0.89, "longest_run": "Our DFT code, PBE single point (48 atoms, 36 k-points): 60 s on 16 vCPUs (Intel Xeon)"}, {"method": "PBEsol", "program": "our DFT code", "values": {"volume": 29.83, "a": 11.654, "b": 11.65, "c": 21.312, "β": 98.23}, "vCPU_hours": 1.6, "longest_run": "Our DFT code, PBEsol single point (48 atoms, 36 k-points): 1.7 min on 16 vCPUs (Intel Xeon)"}, {"method": "PBEsol", "program": "VASP 6.6.1", "values": {"volume": 29.85, "a": 11.662, "b": 11.653, "c": 21.298, "β": 98.13}}, {"method": "revPBE", "program": "our DFT code", "values": {"volume": 33.44, "a": 12.116, "b": 12.072, "c": 22.172, "β": 98.18}, "vCPU_hours": 0.87, "longest_run": "Our DFT code, revPBE single point with band energies (48 atoms, 9 k-points, bands at 40 k-points): 1.7 min on 16 vCPUs (Intel Xeon)"}, {"method": "RPBE", "program": "our DFT code", "values": {"volume": 33.86, "a": 12.169, "b": 12.131, "c": 22.247, "β": 98.23}, "vCPU_hours": 0.85, "longest_run": "Our DFT code, RPBE relaxation (48 atoms, 9 k-points, 7 steps): 58 s on 16 vCPUs (Intel Xeon)"}], "GGAs with dispersion forces": [{"method": "BEEF-vdW", "program": "VASP 6.6.1", "values": {"volume": 32.46, "a": 12.008, "b": 11.987, "c": 21.881, "β": 98.3}}, {"method": "optB86b-vdW", "program": "VASP 6.6.1", "values": {"volume": 30.28, "a": 11.718, "b": 11.714, "c": 21.39, "β": 98.14}}, {"method": "optB88-vdW", "program": "VASP 6.6.1", "values": {"volume": 30.7, "a": 11.79, "b": 11.781, "c": 21.442, "β": 98.29}}, {"method": "PBE+D3", "program": "our DFT code", "values": {"volume": 29.95, "a": 11.663, "b": 11.665, "c": 21.352, "β": 98.18}, "vCPU_hours": 1.7, "longest_run": "Our DFT code, PBE+D3 single point with band energies (48 atoms, 9 k-points, bands at 40 k-points): 2.1 min on 16 vCPUs (Intel Xeon)"}, {"method": "rev-vdW-DF2", "program": "VASP 6.6.1", "values": {"volume": 30.41, "a": 11.743, "b": 11.735, "c": 21.406, "β": 98.24}}, {"method": "revPBE+D3", "program": "our DFT code", "values": {"volume": 29.71, "a": 11.6, "b": 11.602, "c": 21.412, "β": 98.19}, "vCPU_hours": 0.93, "longest_run": "Our DFT code, revPBE+D3 single point with band energies (48 atoms, 9 k-points, bands at 40 k-points): 68 s on 16 vCPUs (AMD EPYC)"}, {"method": "rVV10", "program": "VASP 6.6.1", "values": {"volume": 31.17, "a": 11.848, "b": 11.845, "c": 21.541, "β": 98.23}}, {"method": "vdW-DF-cx", "program": "VASP 6.6.1", "values": {"volume": 30.05, "a": 11.669, "b": 11.665, "c": 21.408, "β": 98.07}}, {"method": "vdW-DF2", "program": "VASP 6.6.1", "values": {"volume": 33.53, "a": 12.171, "b": 12.156, "c": 21.991, "β": 98.36}}, {"method": "vdW-DF3-opt2", "program": "VASP 6.6.1", "values": {"volume": 30.1, "a": 11.702, "b": 11.7, "c": 21.323, "β": 98.17}}], "meta-GGAs": [{"method": "LAK", "program": "VASP 6.6.1", "values": {"volume": 31.61, "a": 11.948, "b": 11.926, "c": 21.513, "β": 98.1}}, {"method": "MS2", "program": "VASP 6.6.1", "values": {"volume": 30.46, "a": 11.743, "b": 11.736, "c": 21.438, "β": 98.23}}, {"method": "revTPSS", "program": "VASP 6.6.1", "values": {"volume": 30.77, "a": 11.771, "b": 11.765, "c": 21.549, "β": 98.13}}, {"method": "r²SCAN", "program": "our DFT code", "values": {"volume": 30.67, "a": 11.778, "b": 11.764, "c": 21.461, "β": 98.11}, "vCPU_hours": 0.74, "longest_run": "Our DFT code, r²SCAN single point (48 atoms, 9 k-points, spin-polarised): 67 s on 16 vCPUs (AMD EPYC)"}, {"method": "r²SCAN", "program": "VASP 6.6.1", "values": {"volume": 30.64, "a": 11.778, "b": 11.765, "c": 21.442, "β": 98.15}}, {"method": "r²SCAN+D3", "program": "our DFT code", "values": {"volume": 29.88, "a": 11.678, "b": 11.671, "c": 21.26, "β": 98.19}, "vCPU_hours": 0.78, "longest_run": "Our DFT code, r²SCAN+D3 single point with band energies (48 atoms, 9 k-points, bands at 40 k-points): 56 s on 16 vCPUs (AMD EPYC)"}, {"method": "r²SCAN+D4", "program": "our DFT code", "values": {"volume": 30.16, "a": 11.714, "b": 11.704, "c": 21.333, "β": 98.13}, "vCPU_hours": 1.7, "longest_run": "Our DFT code, r²SCAN+D4 single point (48 atoms, 36 k-points): 2.5 min on 16 vCPUs (Intel Xeon)"}, {"method": "r²SCAN+rVV10", "program": "our DFT code", "values": {"volume": 29.87, "a": 11.674, "b": 11.668, "c": 21.268, "β": 98.1}, "vCPU_hours": 0.87, "longest_run": "Our DFT code, r²SCAN+rVV10 single point (48 atoms, 9 k-points, spin-polarised): 68 s on 16 vCPUs (AMD EPYC)"}, {"method": "SCAN", "program": "VASP 6.6.1", "values": {"volume": 30.31, "a": 11.744, "b": 11.726, "c": 21.345, "β": 98.17}}], "hybrid functionals": [{"method": "B3LYP", "program": "our DFT code", "values": {"volume": 32.76, "a": 12.093, "b": 12.042, "c": 21.827, "β": 98.35}, "vCPU_hours": 3.1, "longest_run": "Our DFT code, B3LYP relaxation (48 atoms, 4 k-points, 7 steps): 2.6 min on 32 vCPUs (Intel Xeon)"}, {"method": "HSE06", "program": "our DFT code", "values": {"volume": 31.11, "a": 11.866, "b": 11.837, "c": 21.481, "β": 98.23}, "vCPU_hours": 2.3, "longest_run": "Our DFT code, HSE06 relaxation (48 atoms, 4 k-points, 4 steps): 1.7 min on 32 vCPUs (Intel Xeon)"}, {"method": "HSE06+D3", "program": "our DFT code", "values": {"volume": 28.83, "a": 11.524, "b": 11.522, "c": 21.058, "β": 98.09}, "vCPU_hours": 4.1, "longest_run": "Our DFT code, r²SCAN+rVV10 relaxation (48 atoms, 36 k-points, 5 steps): 2.2 min on 16 vCPUs (Intel Xeon)"}, {"method": "HSEsol", "program": "our DFT code", "values": {"volume": 29.76, "a": 11.684, "b": 11.666, "c": 21.176, "β": 98.19}, "vCPU_hours": 20, "longest_run": "Our DFT code, HSEsol relaxation (48 atoms, 4 k-points, 6 steps): 29 min on 32 vCPUs (AMD EPYC)"}, {"method": "PBE0", "program": "our DFT code", "values": {"volume": 31.02, "a": 11.853, "b": 11.825, "c": 21.468, "β": 98.22}, "vCPU_hours": 3.0, "longest_run": "Our DFT code, PBE0 relaxation (48 atoms, 4 k-points, 4 steps): 2.1 min on 32 vCPUs (Intel Xeon)"}, {"method": "r²SCAN0", "program": "our DFT code", "values": {"volume": 30.41, "a": 11.773, "b": 11.748, "c": 21.325, "β": 98.19}, "vCPU_hours": 2.8, "longest_run": "Our DFT code, r²SCAN0 relaxation (48 atoms, 4 k-points, 6 steps): 2.8 min on 32 vCPUs (Intel Xeon)"}, {"method": "r²SCANh", "program": "our DFT code", "values": {"volume": 30.6, "a": 11.801, "b": 11.783, "c": 21.347, "β": 98.19}, "vCPU_hours": 2.8, "longest_run": "Our DFT code, r²SCAN single point with band energies (48 atoms, 9 k-points, bands at 40 k-points): 2.0 min on 16 vCPUs (Intel Xeon)"}]}, "without_a_value": [{"methods": ["HSE06 in VASP"], "why": "It gave no result. The cell is over our size limit for HSE06 in VASP, which counts its volume, electrons and k-points."}, {"methods": ["r²SCAN in ABINIT"], "why": "It gave no result. Our own script stopped ABINIT's run of band energies, because its log had been silent for 30 minutes. But ABINIT logs only the first k-point of such a run, so it was probably still working. That is listed as an error, though the stop was ours."}, {"methods": ["r²SCAN-L in VASP"], "why": "Our set-up doesn't run it."}, {"methods": ["OFR2 in VASP"], "why": "Our set-up doesn't run it."}]}